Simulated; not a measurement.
{"formula": "Mg2Al2Po5", "space_group": "P-3m1", "property": "orbital make-up of the electronic states", "method": {"name": "r²SCAN+rVV10, with Löwdin's projections of the states", "program": "our DFT code", "known_error": "In our tests on 61 crystals, our DFT code and VASP agreed within 0.05 eV on a centre and 1 point on a share nine times in ten, but another choice of orbitals often changes a share by 10 to 60% of itself, and typically moves a centre by 0.1 eV, or by 0.3 for an early metal's d and 0.7 for a metal's p."}, "notes": ["Our DFT code projects the states on free atoms' orbitals, made orthogonal by Löwdin's method, and our own script averages over energy, so counts and shares are approximate.", "A shell's centre is the mean energy of the middle 80% of its filled states, over all its element's atoms, and its marks are the means around their 10% and 90% points. Its count includes its share of the bonds, so a formally empty shell has one too.", "Energies are from the valence-band top, and states are counted down to −17 eV. A shell may have gaps between its marks, so its centre is a mean and needn't be a level. Weight in a distant band can pull a mark far out, and the centre too.", "The shares of the highest filled and the lowest empty state are means over any states that are degenerate with them. Those within 0.3 eV can differ, since a flatter band nearby can outweigh that state.", "These states are calculated without spin–orbit coupling, which would split Po 6p, and could mix or swap the make-up of the band edges.", "The remaining notes are on the crystal's structure and ground state.", "Nearly all the compounds of Po from which the hull is built are copies of like elements' compounds, so a missing competing phase is likelier than usual.", "Without spin–orbit coupling, the gap in r²SCAN+rVV10 of a compound of Pb, Bi or Po can be far wider than the real one, as it is in PbTe and Bi₂Te₃.", "With spin–orbit coupling a gap in r²SCAN+rVV10 is usually too narrow, so it needn't be nearer the real one than the gap without."], "caution": "Some of these results are doubtful; see the notes after them.", "values": {"filled_shells": {"Al 3p": {"electrons_per_atom": 1.8, "centre_eV": -4.78, "lower_mark_eV": -13.4, "upper_mark_eV": -1.9}, "Po 6p": {"electrons_per_atom": 4.7, "centre_eV": -2.49, "lower_mark_eV": -4.9, "upper_mark_eV": -0.7}}, "shares_within_0.3_eV_of_the_valence_band_top_percent": {"Po 6p": 95, "Al 3p": 2, "the rest": 3}, "shares_within_0.3_eV_of_the_conduction_band_bottom_percent": {"Po 6p": 21, "Al 3p": 19, "the rest": 60}, "shares_of_the_highest_filled_state_percent": {"Po 6p": 96, "Al 3p": 2, "the rest": 2}, "shares_of_the_lowest_empty_state_percent": {"Al 3p": 16, "Po 6p": 15, "the rest": 69}}, "structure": {"cell": {"a": 4.353, "c": 17.894}, "sites": [["Mg", "2d", "1/3", "2/3", 0.0998], ["Al", "2d", "1/3", "2/3", 0.6684], ["Po", "1a", 0, 0, 0], ["Po", "2d", "1/3", "2/3", 0.4019], ["Po", "2d", "1/3", "2/3", 0.8146]], "relaxed_in": "r²SCAN+rVV10", "starting_structure": "a calculated one, made by putting other elements into a structure from the Materials Project or the Crystallography Open Database, with its cell estimated from like compounds, by learned potentials and a fit to DFT's volumes"}, "ground_state": {"method": "r²SCAN+rVV10", "program": "our DFT code", "energy_above_hull_meV_per_atom": 42, "magnetic_order": "none"}, "notes_on_the_results": {"notes": ["At the conduction-band bottom the band is so light that few k-points lie near it, so the shares within 0.3 eV of it may be off by 10 points.", "The rest of the states lies in shells that aren't named, such as most elements' outer s, or in no orbital, as between the atoms. At the conduction-band bottom it is so large that the named shells are a poor description. Most metals' empty p shells aren't projected on, so their neighbours' counts and shares take in part of that weight."]}, "run_times": {"this_property": ["Our DFT code, r²SCAN+rVV10 single point with density of states (9 atoms, 192 k-points, 900-point k-mesh for the density of states): 23 s on 16 vCPUs (Intel Xeon)."]}}